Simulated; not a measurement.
{"formula": "HfNi2P2", "space_group": "P-3m1", "property": "orbital make-up of the electronic states", "method": {"name": "r²SCAN, with Löwdin's projections of the states", "program": "our DFT code", "known_error": "In our tests on 61 crystals, our DFT code and VASP agreed within 0.05 eV on a centre and 1 point on a share nine times in ten, but another choice of orbitals often changes a share by 10 to 60% of itself, and typically moves a centre by 0.1 eV, or by 0.3 for an early metal's d and 0.7 for a metal's p."}, "notes": ["Our DFT code projects the states on free atoms' orbitals, made orthogonal by Löwdin's method, and our own script averages over energy, so counts and shares are approximate.", "A shell's centre is the mean energy of the middle 80% of its filled states, over all its element's atoms, and its marks are the means around their 10% and 90% points. Its count includes its share of the bonds, so a formally empty shell has one too.", "Energies are from the Fermi level, and states are counted down to −12 eV, or −17 for Hf 5d and P 3p. A shell may have gaps between its marks, so its centre is a mean and needn't be a level. Weight in a distant band can pull a mark far out, and the centre too.", "Densities of states are of both spins, and are converged to about 5%, except beside narrow peaks and in dips. Those at the Fermi level are averaged over about 0.1 eV, so beside a steep edge they take in its tail.", "The rest of the states lies in shells that aren't named, such as most elements' outer s, or in no orbital, as between the atoms. Most metals' empty p shells aren't projected on, so their neighbours' counts and shares take in part of that weight.", "These states are calculated without spin–orbit coupling, which would split Hf 5d."], "caution": "The crystal's structure or ground state is in some doubt; see the notes after the results.", "structure": {"cell": {"a": 3.69, "c": 5.977}, "sites": [["Hf", "1a", 0, 0, 0], ["Ni", "2d", "1/3", "2/3", 0.3616], ["P", "2d", "1/3", "2/3", 0.7371]], "relaxed_in": "r²SCAN", "starting_structure": "a calculated one from the Alexandria database"}, "values": {"filled_shells": {"Hf 5d": {"electrons_per_atom": 3.2, "centre_eV": -3.47, "lower_mark_eV": null, "upper_mark_eV": -0.6}, "Ni 3d": {"electrons_per_atom": 8.8, "centre_eV": -2.57, "lower_mark_eV": -4.8, "upper_mark_eV": -0.9}, "P 3p": {"electrons_per_atom": 3.9, "centre_eV": -4.81, "lower_mark_eV": -6.7, "upper_mark_eV": -1.6}}, "states_at_the_fermi_level_per_eV_per_atom": 0.51, "mean_states_per_eV_per_atom_in_ranges_from_the_fermi_level": {"−1.5 to 0 eV": 0.7, "−0.3 to 0 eV": 0.58, "0 to 0.3 eV": 0.57, "0 to 1.5 eV": 0.3}, "shares_at_the_fermi_level_percent": {"Ni 3d": 49, "P 3p": 25, "Hf 5d": 18, "the rest": 8}, "states_at_the_fermi_level_per_eV_per_atom_of_its_element": {"Hf 5d": 0.47, "Ni 3d": 0.62, "P 3p": 0.32}}, "ground_state": {"method": "r²SCAN", "program": "our DFT code", "energy_above_hull_meV_per_atom": 10, "magnetic_order": "antiferromagnetic", "kind_of_order_is_decided_in_this_method": false}, "notes_on_the_results": {"notes": ["Part of Hf 5d lies far down, among the s bands, which pull its lower mark down to −9.3 eV, so that isn't given as a value.", "Within 1.5 eV of the Fermi level the density of states, per eV and atom and averaged over about 0.1 eV, is highest (0.87) at the lower end of that range. Within 1.5 eV of the Fermi level it is lowest (0.13) at +0.95 eV.", "The remaining notes are on the crystal's structure and ground state.", "The magnetic order is undecided, since the lowest states are too close to rank with confidence. Only some starts reach its moments, and DFT often gives such a metal moments that the real one lacks, so this one's may not be real."]}, "run_times": {"this_property": ["Our DFT code, r²SCAN single point with density of states (10 atoms, 363 k-points, 2,646-point k-mesh for the density of states, spin-polarised): 26 s on 16 vCPUs (AMD EPYC)."]}}